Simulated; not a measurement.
{"formula": "Nb2Rh2InBi", "space_group": "I-42d", "property": "electric field gradients and quadrupole couplings", "method": {"name": "r²SCAN", "program": "dft", "known_error": "In our tests on 74 crystals, 83 quadrupole couplings of various elements lay typically 10% from the measured ones, and within 25% four times in five, though small ones can be far off."}, "notes": ["The gradients are for atoms at rest. Vzz is the tensor's principal value of largest size. A coupling is the size of eQVzz/h, for the isotope's tabulated quadrupole moment Q (Stone, IAEA, INDC(NDS)-0833, 2021, and for Bi arXiv:2503.19488). The gradients are calculated with harder PAW data than usual, which can change the gradients at elements other than Bi by about a tenth.", "Spin–orbit coupling is left out, which can move the gradients at and beside In and Bi. In our tests it moved some heavy elements' by next to nothing, and Bi's in Bi₂Se₃ by over half.", "The remaining notes are on the crystal's structure and ground state.", "Without spin–orbit coupling, the gap in r²SCAN of a compound of Pb, Bi or Po can be far wider than the real one, as it is in PbTe and Bi₂Te₃."], "caution": "Some of these results are doubtful; see the notes after them.", "values": {"sites": {"Nb": {"Vzz_1e21_V_per_m2": -3.53, "asymmetry": 0.92, "isotope": "93Nb", "quadrupole_coupling_size_MHz": 27.4, "highest_NQR_line_MHz": 4.23}, "Rh": {"Vzz_1e21_V_per_m2": -4.63, "asymmetry": 0.99}, "In": {"Vzz_1e21_V_per_m2": -1.29, "asymmetry": 0.0, "isotope": "115In", "quadrupole_coupling_size_MHz": 24.1, "highest_NQR_line_MHz": 4.02}, "Bi": {"Vzz_1e21_V_per_m2": 4.42, "asymmetry": 0.0, "Vzz_axis": "along c", "isotope": "209Bi", "quadrupole_coupling_size_MHz": 45.1, "highest_NQR_line_MHz": 7.52}}}, "structure": {"cell": {"a": 6.219, "c": 12.471}, "sites": [["Nb", "8c", 0, 0, 0.2448], ["Rh", "8d", 0.2491, 0.25, 0.125], ["In", "4a", 0, 0, 0], ["Bi", "4b", 0, 0, 0.5]], "relaxed_in": "r²SCAN", "starting_structure": "a calculated one from the Open Quantum Materials Database"}, "ground_state": {"method": "r²SCAN", "program": "dft", "energy_above_hull_meV_per_atom": 13, "magnetic_order": "none"}, "notes_on_the_results": {"notes": ["By Löwdin's projections, Bi's p orbital along the axis of Vzz holds 1.16 electrons, and the two across it 1.16 each on average. These counts move charge from anions to cations, so they compare only between sites with like neighbours, and to about 0.03 electron. In our tests an imbalance of under 0.2 electron followed the gradient poorly.", "Where the asymmetry is near 1, Vzz's sign and axis say little."]}, "run_times": {"this_property": ["r²SCAN single point with electric field gradients (12 atoms, 147 k-points, 800 eV cutoff): 46 s on 4 vCPUs (AMD EPYC).", "r²SCAN single point (12 atoms, 147 k-points): 23 s on 4 vCPUs (AMD EPYC).", "Together these used 4.6 vCPU-minutes."]}}